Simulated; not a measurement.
{"formula": "K4Na2BiP", "space_group": "P-6m2", "property": "relaxed structure and formation energy", "method": {"name": "r²SCAN+rVV10", "program": "dft"}, "notes": ["A learned potential took the relaxation's first steps, and DFT finished it. No distortion of lower symmetry was looked for, except any that an order of spins or orbitals brings, so the crystal may be unstable against one.", "The hull is built from a list of measured and predicted phases of these elements, in the same method. Most of those were relaxed by a learned potential and then loosely by DFT, which in a few left the potential's cell as it was.", "Without spin–orbit coupling, which lowers free atoms of Tl, Pb, Bi and Po, the cohesive energy is too high.", "A label such as K1 counts that element's sites, in the structure's order.", "Our list of phases has no other structure of this formula, so none was compared.", "Without spin–orbit coupling, the gap in r²SCAN+rVV10 of a compound of Pb, Bi or Po can be far wider than the real one, as it is in PbTe and Bi₂Te₃.", "With spin–orbit coupling a gap in r²SCAN+rVV10 is usually too narrow, so it needn't be nearer the real one than the gap without."], "caution": "Some of these results are doubtful; see the notes after them.", "values": {"formation_energy_eV_per_atom": -0.452, "energy_above_hull_meV_per_atom": 22, "cohesive_energy_eV_per_atom": 1.96, "band_gap_eV": 0.4, "gap_is_direct": true, "least_direct_gap_eV": 0.4, "density_g_per_cm3": 2.69, "volume_Å3_per_atom": 34.19, "magnetic_order": "none", "formation_energy_with_spin_orbit_eV_per_atom": -0.447, "band_gap_with_spin_orbit_eV": 0.0, "states_at_fermi_level_with_spin_orbit_per_eV_per_atom": null, "dimensions_of_bonding": 3, "is_polar": false, "nearest_neighbours_Å": {"Na–Bi": 3.15, "Na–P": 3.15, "K–K": 3.29, "K–P": 3.43}, "neighbours": {"K1": "4 K (1 at 3.29 and 3 at 3.62 Å), 3 Na at 3.55 Å, 3 P at 3.55 Å and 1 Bi at 3.67 Å", "K2": "1 P at 3.43 Å, 3 K at 3.62 Å, 3 Na at 3.67 Å and 3 Bi at 3.67 Å", "Na1": "3 Bi at 3.15 Å and 6 K at 3.67 Å", "Na2": "3 P at 3.15 Å and 6 K at 3.55 Å", "Bi": "3 Na at 3.15 Å and 8 K at 3.67 Å", "P": "3 Na at 3.15 Å and 8 K (2 at 3.43 and 6 at 3.55 Å)"}, "lowest_mixture_of_other_formulas": [{"formula": "K3Bi", "space_group": "P6_3/mmc", "share_of_atoms": 0.5, "formation_energy_eV_per_atom": -0.507, "structure_is_from": "the Materials Project"}, {"formula": "Na3P", "space_group": "P6_3/mmc", "share_of_atoms": 0.25, "formation_energy_eV_per_atom": -0.464, "structure_is_from": "the Materials Project"}, {"formula": "K2NaP", "space_group": "P6_3/mmc", "share_of_atoms": 0.25, "formation_energy_eV_per_atom": -0.418, "structure_is_by_analogy": true}], "energy_above_that_mixture_meV_per_atom": 22}, "structure": {"cell": {"a": 5.448, "c": 10.642}, "sites": [["K", "2g", 0, 0, 0.3453], ["K", "2h", "1/3", "2/3", 0.1775], ["Na", "1e", "2/3", "1/3", 0], ["Na", "1f", "2/3", "1/3", 0.5], ["Bi", "1a", 0, 0, 0], ["P", "1d", "1/3", "2/3", 0.5]], "relaxed_in": "r²SCAN+rVV10", "before_relaxation": {"source": "a calculated one from the Open Quantum Materials Database", "space_group": "P-6m2", "cell": {"a": 5.491, "c": 10.786}, "sites": [["K", "2g", 0, 0, 0.3462], ["K", "2h", "1/3", "2/3", 0.1776], ["Na", "1e", "2/3", "1/3", 0], ["Na", "1f", "2/3", "1/3", 0.5], ["Bi", "1a", 0, 0, 0], ["P", "1d", "1/3", "2/3", 0.5]]}}, "notes_on_the_results": {"notes": ["The values with spin–orbit coupling rest on a further run, with no atom moved. All the others leave it out. Its states at the Fermi level have no value with spin–orbit coupling, since the mesh of k-points doesn't resolve so few.", "With a gap as narrow as this crystal's, r²SCAN+rVV10 can put the wrong valley lowest, as it does in Ge.", "Through its 3 P, Na2 shares corners with 6 Na (Na–P–Na 120°). That count leaves out K and Bi.", "The formation energy is relative to bcc K, bcc Na, rhombohedral Bi and black P (measured enthalpies usually start from red P or else from white P, which lies higher).", "No moments survive from a start with parallel spins.", "The band gap is direct, at Γ.", "With spin–orbit coupling it has no gap, as the valence and conduction bands touch."], "on_the_method": {"known_error": "On compounds with a large volume per atom in our tests, it missed measured formation enthalpies by 0.06 eV per atom and volumes by 1.7% on average. Its competing phases and elements may have used any of our builds. Put on one zero, their energies agreed within 0.13 meV per atom in nine of ten, but about one magnetic run in fifty ended in another state."}}, "run_times": {"relaxation_and_ground_state": ["The learned potential PET-MAD, first guess at the structure, which DFT may not use (8 atoms): 13 s on 4 vCPUs (AMD EPYC).", "r²SCAN+rVV10 single point, 5 runs (8 atoms): from 8 s (75 k-points, light settings) to 22 s (75 k-points, spin-polarised, light settings) on 4 vCPUs (Intel Xeon), summing to 73 s.", "r²SCAN+rVV10 relaxation (8 atoms, 81 k-points, 5 steps): 18 s on 4 vCPUs (Intel Xeon).", "r²SCAN+rVV10 single point with band energies, 2 runs (8 atoms, 108 k-points): 11 s (bands at 3 k-points) and 22 s (bands at 60 k-points) on 4 vCPUs (Intel Xeon).", "r²SCAN+rVV10+SOC single point with band energies (8 atoms, 75 k-points, bands at 8 k-points): 13 s on 16 vCPUs (Intel Xeon).", "r²SCAN+rVV10+SOC single point with density of states (8 atoms, 81 k-points, 648-point k-mesh for the density of states): 64 s on 16 vCPUs (Intel Xeon).", "Together these used 30 vCPU-minutes."]}}